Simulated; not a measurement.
{"formula": "CsRbCdGe", "space_group": "Amm2", "property": "electric field gradients and quadrupole couplings", "method": {"name": "r²SCAN", "program": "dft", "known_error": "In our tests on 74 crystals, 83 quadrupole couplings of various elements lay typically 10% from the measured ones, and within 25% four times in five, though small ones can be far off."}, "notes": ["The gradients are for atoms at rest. Vzz is the tensor's principal value of largest size. A coupling is the size of eQVzz/h, for the isotope's tabulated quadrupole moment Q (Stone, IAEA, INDC(NDS)-0833, 2021). A site's number counts its element's sites in the structure's order."], "caution": "Some of these results are doubtful; see the notes after them.", "values": {"sites": {"Cs": {"Vzz_1e21_V_per_m2": -5.58, "asymmetry": 0.03, "isotope": "133Cs", "quadrupole_coupling_size_MHz": 0.463, "highest_NQR_line_MHz": 0.099}, "Rb": {"Vzz_1e21_V_per_m2": -2.48, "asymmetry": 0.07, "Vzz_axis": "along b (along its bonds to Ge and Rb)", "isotope": "87Rb", "quadrupole_coupling_size_MHz": 7.99, "highest_NQR_line_MHz": 4.0}, "Cd": {"Vzz_1e21_V_per_m2": -26.2, "asymmetry": 0.27}, "Ge1": {"Vzz_1e21_V_per_m2": -3.76, "asymmetry": 0.39, "isotope": "73Ge", "quadrupole_coupling_size_MHz": 17.8, "highest_NQR_line_MHz": 2.94}, "Ge2": {"Vzz_1e21_V_per_m2": 2.35, "asymmetry": 0.9, "isotope": "73Ge", "quadrupole_coupling_size_MHz": 11.1, "highest_NQR_line_MHz": 1.73}}}, "structure": {"cell": {"a": 6.636, "b": 11.4, "c": 8.389}, "sites": [["Cs", "4d", 0, 0.1687, 0], ["Rb", "4e", 0.5, 0.1683, 0.2827], ["Cd", "4c", 0.2493, 0, 0.6364], ["Ge", "2a", 0, 0, 0.3972], ["Ge", "2b", 0.5, 0, 0.8754]], "relaxed_in": "r²SCAN", "starting_structure": "a calculated one from the Open Quantum Materials Database"}, "ground_state": {"method": "r²SCAN", "program": "dft", "energy_above_hull_meV_per_atom": 7, "magnetic_order": "none"}, "notes_on_the_results": {"notes": ["Among the atoms of Rb, Vzz lies along 2 different directions.", "Where the asymmetry is near 1, Vzz's sign and axis say little.", "The remaining notes are on the crystal's structure and ground state.", "In r²SCAN, a gap as narrow as this crystal's is often half the real one, or less."]}, "run_times": {"this_property": ["r²SCAN single point with electric field gradients (8 atoms, 144 k-points): 45 s on 4 vCPUs (Intel Xeon)."]}}